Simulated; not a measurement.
{"formula": "La3MgCu2", "space_group": "P4/mmm", "property": "plasma frequency and Fermi velocity", "method": {"name": "r²SCAN", "program": "The DFT code and BoltzTraP2 26.3.1", "known_error": "In our tests on 28 metals, its plasma frequencies missed the measured ones by 13% in the median and were mostly too high, most of all in the magnets Fe and FeSn, at 1.7 and 2.6 times the measured."}, "notes": ["BoltzTraP2 interpolated the bands from 330 irreducible k-points. The sums over the Fermi surface are at 300 K, without spin–orbit coupling. The plasma frequency is Drude's, unscreened. All electrons are taken to have one mean free path λ, which isn't calculated. Correlations that make electrons heavier are left out."], "values": {"plasma_frequency_eV": 3.93, "rms_fermi_velocity_1e5_m_per_s": 4.23, "resistivity_times_mean_free_path_1e-16_ohm_m2": 14.9, "lowest_plasma_frequency_eV": 3.18, "highest_plasma_frequency_eV": 4.25, "resistivity_times_mean_free_path_along_best_axis_1e-16_ohm_m2": 12.5, "resistivity_times_mean_free_path_along_worst_axis_1e-16_ohm_m2": 24.4}, "structure": {"cell": {"a": 3.681, "c": 11.807}, "sites": [["La", "1a", 0, 0, 0], ["La", "2g", 0, 0, 0.3006], ["Mg", "1d", 0.5, 0.5, 0.5], ["Cu", "2h", 0.5, 0.5, 0.1578]], "relaxed_in": "r²SCAN", "starting_structure": "a calculated one from the Alexandria database"}, "ground_state": {"method": "r²SCAN", "program": "dft", "energy_above_hull_meV_per_atom": 42, "magnetic_order": "none"}, "notes_on_the_results": {"notes": ["The plasma frequency is 4.25 eV in the ab plane and 3.18 along c, with a root mean square of 3.93. On their own k-mesh, these sums have 0.88 states per eV and atom at the Fermi level.", "The resistivity times λ is 12.5 × 10⁻¹⁶ Ω m² in the ab plane and 24.4 along c, with a harmonic mean of 14.9."]}, "run_times": {"this_property": ["r²SCAN single point with band energies, 2 runs (6 atoms, 288 k-points): 14 s (bands at 60 k-points) and 19 s (bands at 140 k-points) on 4 vCPUs (AMD EPYC).", "r²SCAN single point with band energies, 3 runs (6 atoms, 288 k-points): from 8 s (bands at 330 k-points) to 14 s (bands at 320 k-points) on 16 vCPUs (AMD EPYC), summing to 35 s.", "BoltzTraP2, band interpolation and Boltzmann transport, 3 runs (6 atoms, 7 bands): from 6 s (60 irreducible k-points) to 6 s (330 irreducible k-points) on 4 vCPUs (AMD EPYC), summing to 18 s.", "Together these used 13 vCPU-minutes."]}}